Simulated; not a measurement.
{"formula": "SrCaMgSbAs", "space_group": "Cmc2_1", "property": "electric field gradients and quadrupole couplings", "method": {"name": "r²SCAN+rVV10", "program": "dft", "known_error": "In our tests on 74 crystals, 83 quadrupole couplings of various elements lay typically 10% from the measured ones, and within 25% four times in five, though small ones can be far off."}, "notes": ["The gradients are for atoms at rest. Vzz is the tensor's principal value of largest size. A coupling is the size of eQVzz/h, for the isotope's tabulated quadrupole moment Q (Stone, IAEA, INDC(NDS)-0833, 2021).", "Spin–orbit coupling is left out, which can move the gradients at and beside Sb. In our tests it moved some heavy elements' by next to nothing, and Bi's in Bi₂Se₃ by over half.", "The remaining notes are on the crystal's structure and ground state.", "The gap in r²SCAN+rVV10 is typically 20 to 30% too narrow, by our tests.", "With spin–orbit coupling a gap in r²SCAN+rVV10 is usually too narrow, so it needn't be nearer the real one than the gap without."], "caution": "Some of these results are doubtful; see the notes after them.", "values": {"sites": {"Sr": {"Vzz_1e21_V_per_m2": 4.41, "asymmetry": 0.37, "isotope": "87Sr", "quadrupole_coupling_size_MHz": 32.5, "highest_NQR_line_MHz": 5.36}, "Ca": {"Vzz_1e21_V_per_m2": 1.17, "asymmetry": 0.67, "isotope": "43Ca", "quadrupole_coupling_size_MHz": 1.15, "highest_NQR_line_MHz": 0.235}, "Mg": {"Vzz_1e21_V_per_m2": -0.92, "asymmetry": 0.74, "isotope": "25Mg", "quadrupole_coupling_size_MHz": 4.43, "highest_NQR_line_MHz": 1.22}, "Sb": {"Vzz_1e21_V_per_m2": -8.17, "asymmetry": 0.83, "isotope": "121Sb", "quadrupole_coupling_size_MHz": 107, "highest_NQR_line_MHz": 29.2}, "As": {"Vzz_1e21_V_per_m2": -5.44, "asymmetry": 0.01, "Vzz_axis": "towards a neighbouring Ca", "isotope": "75As", "quadrupole_coupling_size_MHz": 40.9, "highest_NQR_line_MHz": 20.5}}}, "structure": {"cell": {"a": 4.494, "b": 17.094, "c": 7.605}, "sites": [["Sr", "4a", 0, 0.2106, 0], ["Ca", "4a", 0, 0.0344, 0.3557], ["Mg", "4a", 0, 0.4036, 0.1879], ["Sb", "4a", 0, 0.4348, 0.5639], ["As", "4a", 0, 0.1676, 0.5975]], "relaxed_in": "r²SCAN+rVV10", "starting_structure": "a calculated one from the Open Quantum Materials Database"}, "ground_state": {"method": "r²SCAN+rVV10", "program": "dft", "energy_above_hull_meV_per_atom": 0, "magnetic_order": "none"}, "notes_on_the_results": {"notes": ["Among the atoms of As, Vzz lies along 2 different directions.", "By Löwdin's projections, As's p orbital along the axis of Vzz holds 1.51 electrons, and the two across it 1.48 each on average. These counts move charge from anions to cations, so they compare only between sites with like neighbours, and to about 0.03 electron. In our tests an imbalance of under 0.2 electron followed the gradient poorly.", "Where the asymmetry is near 1, Vzz's sign and axis say little."]}, "run_times": {"this_property": ["r²SCAN+rVV10 single point with electric field gradients (10 atoms, 160 k-points): 25 s on 4 vCPUs (AMD EPYC).", "r²SCAN+rVV10 single point (10 atoms, 160 k-points): 35 s on 4 vCPUs (AMD EPYC).", "Together these used 4.0 vCPU-minutes."]}}